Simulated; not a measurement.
{"title": "On bare rutile TiO₂(110), one Ti atom takes 1 OiPr", "sort": "removal by an acid", "process": "A model of a step in thermal atomic layer etching. Materials and reagents are varied systematically, so this pair needn't be a known or workable etch.", "surface": "bare rutile TiO₂(110). The reacting atom is one of the top Ti atoms, chosen for its low coordination. It starts with 5 O as neighbours.", "notation": "Each energy is that of its equation's right side less the left, so it's negative where energy is released. What isn't in square brackets is a gas. OiPr is isopropoxide.", "series": [{"series": "On oxides, a metal atom takes 1 OiPr", "what_changes": "the surface", "here": "bare rutile TiO₂(110)"}, {"series": "On the (110) face of a rutile dioxide, a metal atom takes 1 OiPr", "what_changes": "the compound", "here": "TiO₂"}, {"series": "On bare rutile TiO₂(110), one Ti atom takes 1 of an anionic ligand", "what_changes": "the ligand", "here": "OiPr"}, {"series": "On bare rutile TiO₂(110), one Ti atom takes one OiPr after another", "what_changes": "their number", "here": 1}], "method": {"slab": "The slab was cut from the bulk crystal, with 3 trilayers, of which the lowest is held. Its back has split water, which stands in for the crystal below. For this record DFT relaxed all but the 54 held atoms of the slab's 126 (Ti₃₆H₁₂O₇₈), in a periodic cell of 10.97 by 10.97 Å at 72° (1.15 nm²) that is 30 Å high.", "dft": "Plane-wave PAW DFT in our DFT code, with a cutoff of 570 eV (around which the plane waves fade out), the Γ point alone, Gaussian smearing of 0.02 eV and a dipole correction. Each gas is one molecule in a box, at the same cutoff. Structures were converged on r²SCAN+rVV10's own forces, to 0.03 eV/Å unless a doubt says otherwise, by our optimiser, in which a learned potential only chooses the next point. Each energy is then a single point with a search for lower electronic states, magnetic ones included. The values in HSE06-D3(BJ), rev-vdW-DF2, RPBE and ωB97M-V are such single points on r²SCAN+rVV10's structures, and not those methods' own minima or saddles. RPBE has no dispersion term, so can put a state that dispersion binds, as it does a large adsorbed molecule, far too high.", "search": "Each changed surface was searched with the potential PET-MAD-S 1.6, learned from r²SCAN without spin, with D3(BJ) added, in 432 relaxations from random starts, short hot dynamics, ligands placed anew, hops of anions and hops of protons. Only forms in which every ligand is whole and bonded to the reacting atom, and no other metal atom has moved by over 1.6 Å, were counted. Those counts include a deeper search, from new starts and with more moves of anions, for the surface with 1 OiPr on its Ti atom and 1 H on its O atoms. Molecules' shapes and spins were searched with the learned potential OrbMol-v2. DFT relaxed the lowest one or few of each, and its own lowest is given. A lower form may exist."}, "known_errors": ["This sort missed our check against whether acetylacetone etches oxide powders continuously, a little or not at all, which tests only an order. Over 9 cases, the energy of an atom's whole removal from one flat face in r²SCAN+rVV10 put 7 of 20 like pairs (35%) in the measured order, where the mark was 75% and chance gives 50%. So these energies alone don't tell which oxides an acid etches. No other acid was tested. Split afterwards, 4 of 6 pairs of one valence were right, but only 3 of the other 14. The likely reason is that these energies lack the entropy of the gas that is used up, and so favour a metal that takes more ligands.", "A search with twice the effort and another seed led DFT to a form of one of the changed surfaces over 0.1 eV lower in 11 of 46 repeated cases (by up to 1.33 eV). Those repeats were made without any deeper search. On halides, slabs with 1.5 to 2.1 times the atoms changed 12 cases' energies by 0.076 eV on average (2.1% of their mean size), and by at most 0.22. VASP, on the same structures and where it found the same total moments, changed 26 cases' energies by 0.035 eV on average (1.3% of their mean size), and by at most 0.18. A finer k-mesh changed 24 cases' energies by 0.007 eV on average (0.2% of their mean size), and by at most 0.08.", "With two or more ligands on the atom, one search alone can miss a far lower form. ", "Molecules and crystals passed our check of the changes between like cases, against measured or tabulated enthalpies, which include the vibrations that these energies lack. r²SCAN+rVV10's mean errors, with their shares of the enthalpies' mean size, were 0.17 eV (5%) for 19 sublimations of halides, 0.10 eV (9%) for 13 gaseous dimers and adducts, 0.31 eV (33%) for 9 gas reactions that each exchange two to four F for Cl (half of it from InF₃ alone) and 0.33 eV (35%) for 4 reactions that form gaseous acetylacetonates. In the first two groups its values mostly lie above the enthalpies. On r²SCAN+rVV10's structures the four shares were 4, 8, 50 and 52% in HSE06-D3(BJ); 11, 10, 39 and 46% in rev-vdW-DF2; 43, 42, 41 and 53% in RPBE; 4, 5, 35 and 24% in ωB97M-V.", "Energies are electronic ones, extrapolated to no smearing, with no zero-point, thermal or entropy terms and no spin–orbit coupling. They hold for this slab and coverage, and the slab's size wasn't varied for this case.", "These are differences between minima. No barrier was calculated, nor any decomposition of the ligands, and each gas is the one written molecule, though some would condense or form larger ones."], "doubts": ["Some of these results are doubtful; see the notes after them."], "values": [{"quantity": "energy to take up the last ligand from its acid", "definition": "[the starting surface] + iPrOH → [the surface with 1 OiPr on its Ti atom and 1 H on its O atoms]", "eV": {"r²SCAN+rVV10": -1.67, "HSE06-D3(BJ)": -1.7, "rev-vdW-DF2": -1.47, "RPBE": -0.57, "ωB97M-V": -1.72}, "agreement": "The 4 methods with dispersion agree on the sign, and span 0.25 eV, or 15% of r²SCAN+rVV10's value. RPBE, without dispersion, has the same sign as r²SCAN+rVV10."}], "states": {"about": "All of these are r²SCAN+rVV10's, unless a key names another method. An atom's number is its place in the cell, and a bonded neighbour is any atom within about 1.3 times the sum of the covalent radii. A slab's gap and edges are those of the whole thin slab at its k-points, surface states and underside included, so they aren't the material's own. The dipole is the whole cell's, and is positive where its positive end is on top. Numbers differ from state to state. Positions are those of the reacting atom, its ligands and their bonded neighbours, or of the atoms around a vacancy, with the vacuum along +z.", "each": [{"state": "the starting surface", "formula": "Ti₃₆H₁₂O₇₈", "bonded_neighbours_Å": {"Ti98": "O86 1.79, O110 1.94, O109 1.94, O119 1.94, O118 1.94"}, "bonds_that_tie_it_to_the_surface_Å": {"Ti98": [1.79, 1.94, 1.94, 1.94, 1.94]}, "bader_charges_e": {"Ti98": 2.33}, "gap_eV": {"r²SCAN+rVV10": 2.27, "HSE06-D3(BJ)": 3.43}, "band_edges_from_the_vacuum_eV": {"r²SCAN+rVV10": {"highest_filled": -7.53, "lowest_empty": -5.26}, "HSE06-D3(BJ)": {"highest_filled": -8.27, "lowest_empty": -4.84}}, "dipole_e_Å": -0.52, "positions_Å": "O86 2.40 1.74 12.84; Ti98 2.40 1.73 14.64; O109 0.49 1.84 14.97; O110 2.87 3.58 14.97; O118 1.93 -0.13 14.95; O119 4.31 1.62 14.95"}, {"state": "the surface with 1 OiPr on its Ti atom and 1 H on its O atoms", "formula": "Ti₃₆C₃H₂₀O₇₉", "other_starts_relaxed_by_dft_lie_higher_by_eV": [0.03, 0.07], "bonded_neighbours_Å": {"Ti98": "O127 1.77, O110 1.97, O118 1.97, O119 1.98, O109 1.99, O86 2.27", "H138": "O122 0.97"}, "bonds_that_tie_it_to_the_surface_Å": {"Ti98": [1.97, 1.97, 1.98, 1.99, 2.27]}, "ligands'_bonds_to_metal_atoms_Å": ["OiPr: O127–Ti98 1.77"], "rise_from_its_starting_place_Å": 0.47, "bader_charges_e": {"Ti98": 2.34, "O127": -1.08, "sum over the ligands": -0.43}, "gap_eV": {"r²SCAN+rVV10": 2.26, "HSE06-D3(BJ)": 3.42}, "band_edges_from_the_vacuum_eV": {"r²SCAN+rVV10": {"highest_filled": -6.82, "lowest_empty": -4.55}, "HSE06-D3(BJ)": {"highest_filled": -7.59, "lowest_empty": -4.17}}, "dipole_e_Å": -0.06, "positions_Å": "O86 2.39 1.74 12.84; Ti98 2.39 1.75 15.11; O109 0.42 1.85 14.88; O110 2.89 3.64 14.92; O118 1.89 -0.15 14.94; O119 4.36 1.64 14.91; O122 0.51 4.30 16.12; O127 2.31 1.74 16.88; C128 1.89 0.89 17.95; C129 0.61 1.44 18.53; C130 3.02 0.79 18.96; H131 1.71 -0.11 17.52; H132 -0.17 1.53 17.77; H133 0.78 2.43 18.98; H134 0.24 0.78 19.32; H135 3.23 1.77 19.39; H136 3.92 0.42 18.47; H137 2.75 0.11 19.76; H138 0.92 3.75 16.80"}, {"state": "iPrOH", "formula": "C₃H₈O", "bonded_neighbours_Å": {"H1": "O2 0.96"}, "bader_charges_e": {"H1": 0.55, "O2": -1.11}}]}, "notes_on_the_results": {"doubts": ["Binding on this face swings with the number of layers. On the bare slab, split water is bound about 0.1 eV (8%) more strongly than the mean for six and seven layers, and NH₃ within 2% of it. The slab's highest filled level lies in its lower half, about 0.3 eV inside the upper half's gap."]}, "run_times": ["r²SCAN+rVV10 relaxation in our DFT code, with the learned potential PET-MAD choosing the steps, 4 runs (126 to 138 atoms): 57 to 350 s each on 16 vCPUs (AMD EPYC, Intel Xeon).", "r²SCAN+rVV10 single point in our DFT code, with a search for lower electronic states, 4 runs (126 to 138 atoms): 87 to 250 s each on 16 vCPUs (AMD EPYC, Intel Xeon).", "search for low forms with the learned potential PET-MAD and D3(BJ), 4 runs (129 to 138 atoms): 1,572 to 6,318 s each on 16 vCPUs (AMD EPYC, Intel Xeon).", "search for low forms with the learned potential PET-MAD and D3(BJ) (126 atoms): 2,694 s on 32 vCPUs (AMD EPYC).", "rev-vdW-DF2 single point in our DFT code, with a search for lower electronic states, 2 runs (126 to 138 atoms): 41 to 93 s each on 16 vCPUs (AMD EPYC, Intel Xeon).", "RPBE single point in our DFT code, with a search for lower electronic states, 2 runs (126 to 138 atoms): 26 to 176 s each on 16 vCPUs (AMD EPYC, Intel Xeon).", "HSE06-D3(BJ) single point in our DFT code, with a search for lower electronic states (126 atoms): 19 s on one H200.", "ωB97M-V single point in our DFT code, with a search for lower electronic states (126 atoms): 35 s on one H100.", "HSE06-D3(BJ) single point in our DFT code, with a search for lower electronic states (138 atoms): 452 s on 16 vCPUs (AMD EPYC).", "ωB97M-V single point in our DFT code, with a search for lower electronic states (138 atoms): 1,513 s on 16 vCPUs (AMD EPYC).", "search for a molecule's low forms with the learned potential OrbMol-v2 (12 atoms): 19 s on 8 vCPUs (AMD EPYC).", "r²SCAN+rVV10 relaxation of a molecule in our DFT code, with the learned potential OrbMol-v2 choosing the steps (12 atoms): 18 s on 16 vCPUs (AMD EPYC).", "r²SCAN+rVV10 single point of a molecule in our DFT code, with a search for lower electronic states (12 atoms): 40 s on 8 vCPUs (AMD EPYC).", "rev-vdW-DF2 single point of a molecule in our DFT code, with a search for lower electronic states (12 atoms): 24 s on 8 vCPUs (AMD EPYC).", "RPBE single point of a molecule in our DFT code, with a search for lower electronic states (12 atoms): 14 s on 8 vCPUs (AMD EPYC).", "HSE06-D3(BJ) single point of a molecule in our DFT code, with a search for lower electronic states (12 atoms): 32 s on 8 vCPUs (AMD EPYC).", "a run of our DFT code that needed more memory (12 atoms): 41 s on 8 vCPUs (AMD EPYC).", "ωB97M-V single point of a molecule in our DFT code, with a search for lower electronic states (12 atoms): 16 s on one H200."]}